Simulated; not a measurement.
{"formula": "MgSiAs2", "space_group": "I-42d", "property": "point defect", "of": {"defect": "interstitial H"}, "method": {"name": "DD-RSH-CAM supercell at one k-point, with the atoms held where r²SCAN left them after a search in PBEsol, and corrected for its size", "program": "VASP 6.6.1, with our DFT code for the band gap and the permittivities, and pydefect 0.10.1 for the correction", "known_error": "Hydrogen's levels were 0.13 eV from measured ones on average in eight semiconductors."}, "notes": ["Charges from +1 to −1 were calculated, in a supercell of 48 atoms whose images lie 10.8 Å apart. There, at one k-point, VASP relaxed ten defect structures with PBEsol, and then, with r²SCAN, the best at each charge that the defect held. A relaxation stops, often at its first step in the second functional, once it is predicted to gain under 4 meV more in the first or 8 meV in the second, and that gain is counted. One that runs out of steps may have up to 50 meV left. The size correction (after Kumagai and Oba) uses a static permittivity of 10.7 to 11.0 by axis.", "VASP then ran DD-RSH-CAM on four of the defect's structures and on the perfect cell, with the atoms held. Those are the states that were stable in r²SCAN or might become so, and the hybrid hasn't tested any other charge. The valence-band top is the perfect cell's highest level, moved by r²SCAN's step from its k-point to the true top, and the gap of 1.9 eV is DD-RSH-CAM's by our DFT code. DD-RSH-CAM's share of exact exchange falls from 100% at short range to 12% at long range, which is the inverse of the crystal's electronic permittivity, and is half way between at 0.4 Å.", "Only a few of its possible places were calculated, so a lower one may have been missed. Only the nearest neighbours are listed, so longer bonds may be left out.", "The remaining notes are on the crystal's structure and ground state.", "The gap in r²SCAN is typically 20 to 30% too narrow, by our tests."], "values": {"host_band_gap_eV": 1.92, "stable_charges": [1, -1], "transition_levels": [{"charges": "+1/-1", "above_valence_band_eV": 1.28, "below_conduction_band_eV": 0.65}]}, "structure": {"cell": {"a": 5.917, "c": 10.686}, "sites": [["Mg", "4a", 0, 0, 0], ["Si", "4b", 0, 0, 0.5], ["As", "8d", 0.2865, 0.25, 0.125]], "relaxed_in": "r²SCAN", "starting_structure": "a calculated one from the Materials Project"}, "ground_state": {"method": "r²SCAN", "program": "our DFT code", "energy_above_hull_meV_per_atom": 0, "magnetic_order": "none"}, "notes_on_the_results": {"notes": ["As the Fermi level rises through the gap, the defect's charge goes from +1 to −1. (+1/−1) lies 1.28 eV above the valence-band top and 0.65 eV below the conduction-band bottom. It takes more than one electron at once (negative U), and there the charge 0 lies 0.61 eV higher by a hydrogen-like estimate.", "Counting from the valence-band top, the study from r²SCAN's energies, in HSE06's gap of 1.8 eV, has (+1/−1) at 1.05 eV. That puts (+1/−1) 0.76 eV below HSE06's conduction-band bottom.", "At a charge of +1, it has 1 As at 1.51 Å. At a charge of −1, it has 1 Si at 1.59 Å and 1 Mg at 2.23 Å."]}, "run_times": {"this_property": ["Our DFT code, r²SCAN DFPT permittivity and Born charges with their ground state (8 atoms, 75 k-points, 144-point k-mesh for the field's response in a reduced basis): 3.2 min on 4 vCPUs (AMD EPYC).", "Our DFT code, RPA@r²SCAN dielectric matrix at one q-point with its ground state (8 atoms, 4 k-points, 780 empty bands, 150 eV screening cutoff): 16 s on 16 vCPUs (AMD EPYC).", "Our DFT code, DD-RSH-CAM single point (8 atoms, 75 k-points): 29 s on 16 vCPUs (Intel Xeon).", "Our DFT code, DD-RSH-CAM's screened stand-in single point with band energies (8 atoms, 75 k-points, bands at 3 k-points): 57 s on 16 vCPUs (AMD EPYC).", "Our DFT code, r²SCAN single point (8 atoms, 75 k-points): 7 s on 4 vCPUs (Intel Xeon).", "Our DFT code, HSE06 single point with band energies (8 atoms, 75 k-points, bands at 3 k-points): 53 s on 16 vCPUs (Intel Xeon).", "Our DFT code, r²SCAN single point with band energies (8 atoms, 5×5×5 k-mesh, bands at 4 k-points): 11 s on 4 vCPUs (Intel Xeon).", "Our DFT code, r²SCAN DFPT Γ-point phonons, permittivity and Born charges with their ground state (8 atoms, 75 k-points, 144-point k-mesh for the field's response in a reduced basis): 3.8 min on 16 vCPUs (Intel Xeon).", "pydefect, finite-size charge corrections, 19 runs: 2 to 4 s each on 4 vCPUs, summing to 55 s.", "Its runs, timed or not, include those on the perfect crystal, and the semilocal search for the defect's structures."]}}